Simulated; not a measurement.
{"formula": "CdZnSe2", "space_group": "P-4m2", "property": "spin–orbit splittings at the band edges", "method": {"name": "r²SCAN with spin–orbit coupling", "program": "dft", "known_error": "In our tests on 11 semiconductors with no atom heavier than tellurium, r²SCAN's split-off energies were typically 5% under the measured ones (in Carrier and Wei, arXiv:cond-mat/0403409), while its gaps are usually too narrow, and its spin splittings have had only one test against measurement (Sakano et al., arXiv:1205.3005)."}, "notes": ["The bands, and so the gap, were made self-consistent with spin–orbit coupling, with no atom moved.", "The remaining notes are on the crystal's structure and ground state.", "The gap in r²SCAN+rVV10 is typically 20 to 30% too narrow, by our tests."], "values": {"r²SCAN_gap_without_the_coupling_eV": 1.35, "r²SCAN_gap_with_the_coupling_eV": 1.23, "valence_top_at": "Γ", "conduction_bottom_at": "Γ", "valence_split_off_energy_eV": 0.36, "valence_spin_splitting_meV": 0, "valence_spin_splitting_coefficient_α_eV_Å": "under 0.05", "conduction_spin_splitting_meV": 0, "conduction_spin_splitting_coefficient_α_eV_Å": "under 0.05"}, "measured": ["Measured on ZnCdSe2 (alloy, F-43m): band gap 2.1 eV (experimental value quoted from Adachi's 2009 compilation)."], "structure": {"cell": {"a": 4.125, "c": 5.937}, "sites": [["Cd", "1a", 0, 0, 0], ["Zn", "1c", 0.5, 0.5, 0.5], ["Se", "2g", 0, 0.5, 0.2739]], "relaxed_in": "r²SCAN+rVV10", "starting_structure": "a calculated one from the Materials Project"}, "ground_state": {"method": "r²SCAN+rVV10", "program": "dft", "energy_above_hull_meV_per_atom": 14, "magnetic_order": "none"}, "notes_on_the_results": {"notes": ["Without the coupling, the valence edge at Γ has three levels within 167 meV. With it, the second pair of levels there lies 91 meV lower than the first, and the third 436 meV lower. That fits one threefold level which the crystal field has split, with a split-off energy of 362 meV, though the levels' orbitals weren't examined.", "Without the coupling, the conduction edge isn't a threefold level that lies clear of the other bands, so it gets no split-off energy.", "Spins at the valence edge: the band's two branches lie within 1 meV of each other. Near Γ they have no splitting that is linear in k, or one with a coefficient under 0.05 eV Å.", "Spins at the conduction edge: the band's two branches lie within 1 meV of each other. Near Γ they have no splitting that is linear in k, or one with a coefficient under 0.05 eV Å.", "The remaining notes are on the crystal's structure and ground state.", "Another structure of this formula, one built by analogy in space group I-42d, lies 10 meV per atom below the crystal."]}, "run_times": {"this_property": ["r²SCAN single point, 2 runs (4 atoms): 7 s (96 k-points) and 11 s (392 k-points) on 4 vCPUs (AMD EPYC).", "r²SCAN single point with band energies, 2 runs (4 atoms, 96 k-points): 5 s (bands at 3 k-points) and 10 s (bands at 78 k-points) on 4 vCPUs (Intel Xeon).", "r²SCAN+SOC single point with band energies (4 atoms, 96 k-points, with a search for the band edges): 37 s on 16 vCPUs (AMD EPYC).", "Together these used 12 vCPU-minutes."]}}